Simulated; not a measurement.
{"formula": "Na4Be3O5", "space_group": "C2/c", "property": "spin–orbit splittings at the band edges", "method": {"name": "r²SCAN with spin–orbit coupling", "program": "dft", "known_error": "In our tests on 11 semiconductors with no atom heavier than tellurium, r²SCAN's split-off energies were typically 5% under the measured ones (in Carrier and Wei, arXiv:cond-mat/0403409), while its gaps are usually too narrow, and its spin splittings have had only one test against measurement (Sakano et al., arXiv:1205.3005)."}, "notes": ["The bands, and so the gap, were made self-consistent with spin–orbit coupling, with no atom moved.", "The crystal has an inversion, which with time reversal keeps every level twofold, so no band's spins are split.", "Coordinates of k are in the reciprocal axes of the conventional cell.", "The remaining notes are on the crystal's structure and ground state.", "The gap in r²SCAN is typically 20 to 30% too narrow, by our tests."], "structure": {"cell": {"a": 9.023, "b": 7.056, "c": 9.478, "beta": 117.48}, "sites": [["Na", "8f", 0.1712, 0.1229, 0.0963], ["Na", "8f", 0.1767, 0.4216, 0.5745], ["Be", "4e", 0, 0.2337, 0.25], ["Be", "4e", 0, 0.5186, 0.25], ["Be", "4e", 0, 0.8085, 0.25], ["O", "4e", 0, 0.0219, 0.25], ["O", "8f", 0.0525, 0.3273, 0.894], ["O", "8f", 0.1516, 0.3618, 0.2862]], "relaxed_in": "r²SCAN", "starting_structure": "a calculated one from the Open Quantum Materials Database"}, "values": {"r²SCAN_gap_without_the_coupling_eV": 4.03, "r²SCAN_gap_with_the_coupling_eV": 4.03, "valence_top_at": "near k = (0.6, 0.02, −0.65)", "conduction_bottom_at": "Γ", "valence_spin_splitting_meV": 0, "valence_spin_splitting_coefficient_α_eV_Å": 0, "conduction_spin_splitting_meV": 0, "conduction_spin_splitting_coefficient_α_eV_Å": 0}, "ground_state": {"method": "r²SCAN", "program": "dft", "energy_above_hull_meV_per_atom": 18, "magnetic_order": "none"}, "notes_on_the_results": {"notes": ["Without the coupling, neither edge is a threefold level that lies clear of the other bands, so no split-off energy is given."]}, "run_times": {"this_property": ["r²SCAN+SOC single point with band energies (24 atoms, 45 k-points, with a search for the band edges over many further k-points): 15 s on 16 vCPUs (Intel Xeon)."]}}